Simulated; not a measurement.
{"formula": "PbBiO2Cl", "space_group": "Cmcm", "property": "the band gap in LAK, TASK, mTASK or HLE17, semilocal stand-ins for a hybrid", "method": {"name": "a meta-GGA made for gaps, starting from the crystal as relaxed in r²SCAN", "program": "VASP 6.6.1", "settings": {"functional": "LAK"}, "run_in": "LAK", "in_general": "Each meta-GGA is self-consistent on the ground state's structure and magnetic order, without spin–orbit coupling. In our tests against measured gaps, mean errors for s–p semiconductors and wide-gap insulators were: TASK +0.1 and −0.5 eV, mTASK +0.4 and +0.5, LAK −0.2 and −2.4, HLE17 −0.3 and −1.7, and r²SCAN −0.6 and −2.5. All were low for oxides with empty d shells, and TASK averaged −0.7 in oxides and fluorides. VASP gives the levels, and our own scripts find the band edges. Any check in GPAW calls Libxc through a wrapper of our own for LAK and HLE17, and makes some of its PAW files afresh."}, "structure": {"cell": {"a": 5.649, "b": 12.501, "c": 5.592}, "sites": [["Pb", "4c", 0, 0.1064, 0.25], ["Bi", "4c", 0, 0.4118, 0.25], ["O", "8e", 0.2634, 0, 0], ["Cl", "4c", 0, 0.7549, 0.25]], "relaxed_in": "r²SCAN", "starting_structure": "a measured one from the Crystallography Open Database"}, "values": {"band_gap_in_LAK_in_eV": 2.75, "excess_of_the_least_direct_gap_over_the_band_gap_in_LAK_in_eV": 0}, "notes_on_the_results": {"notes": ["Band gap in LAK, by VASP, on the structure that r²SCAN gave: 2.75 eV, direct, at Γ.", "Band gap in r²SCAN itself, by our DFT code in the ground state: 2.57 eV, indirect, from a point near k = (0.58, 0, 0.42) to Γ. Here k is in the reciprocal axes of the conventional cell."]}, "run_times": {"this_calculation": ["VASP, LAK ground state and band-edge search (10 atoms, 48 k-points): 4.3 min on 16 vCPUs (AMD EPYC)."]}}